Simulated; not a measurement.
{"material": "amorphous SiO₂/largely crystalline HfO₂ with an oxide layer of 50% Li and 50% Ta", "family": "dipole layers between amorphous silica and largely crystalline hafnia", "design": {"dopant": "Li", "codopant": "Ta", "share": 50}, "added_cations_1e14_per_cm2": {"Li": 3.63, "Ta": 3.63}, "method": "Learned potentials made this structure. NEP89 quenched the two films, and PET-MAD relaxed them, and then, with every mass set to 25 u, melted the middle of the stack at 5000 K, held it at 3200 K for 4.5 ps, cooled it to 1400 K in 9 ps and then to 100 K, and relaxed it. r²SCAN at 500 eV (PAW, Γ point, dipole correction) then relaxed it for up to 12 steps, towards 0.12 eV/Å. Atoms tagged 0 stayed where the potentials put them, and those tagged 2 moved as one body. The undoped stacks' and crystalline oxides' values were calculated beforehand in the DFT code, with the same PAW files. A threshold shift is the vacuum step of a blank, which is the same stack with a layer of HfO₂, less this stack's.", "check_against_measurements": "This method missed its check: for six elements, differences between mean shifts were 0.32 V off, where 0.25 was allowed and predicting no change gives 0.44. That supports a large change's direction, and not its size. The other quantities are unchecked. No measured shift was compared for Li.", "limits": "There is no silicon channel, gate metal or fixed charge, and the layer was put at the interface by hand. The potentials have no explicit long-range electrostatics. PET-MAD's energies favour large dipoles more than r²SCAN's do, so it probably exaggerates differences between layers. The slab's free faces can set its gap. The melt's height is fixed by an assumed volume for each oxide, which the added thickness mostly repeats.", "note": "This is one small glass. Its step scatters from glass to glass by 0.6 to 1.2 V, depending on the layer, so only the mean of many is a prediction. A state's shares are as the DFT code divides it among the atoms, and another division would give other shares.", "zero_of_the_shifts": "The blank only adds HfO₂ to HfO₂, which should shift nothing, yet its vacuum step lies 0.26 ± 0.05 V from that of the stack with no layer, for an unknown cause. So the zero of these shifts is unsure by about that much, and those from the blank were mostly more negative than the measured ones.", "threshold_shift_of_all_cells_V": {"mean": -0.584, "standard_error": 0.069, "cells": 128, "mean_from_the_stack_with_no_layer": -0.319}, "r2SCAN": {"vacuum_step_hafnia_less_silica_eV": 0.141, "slab_gap_eV": 3.454, "highest_filled_state_shares": {"O": 0.96, "Si": 0.0, "Hf": 0.04, "Li": 0.0, "Ta": 0.0}, "lowest_empty_state_shares": {"O": 0.34, "Si": 0.0, "Hf": 0.18, "Li": 0.0, "Ta": 0.48}, "threshold_shift_V": -1.524, "largest_force_left_eV_per_angstrom": 0.532, "dopants": {"Li": {"effective_coordination_number": 3.01, "oxygen_bond_angstrom": 1.995, "share_of_its_oxygens_on_Si": 0.69, "share_of_its_oxygens_on_Hf": 0.15}, "Ta": {"effective_coordination_number": 5.36, "oxygen_bond_angstrom": 1.966, "share_of_its_oxygens_on_Si": 0.15, "share_of_its_oxygens_on_Hf": 0.7}}, "Si_O_Si_bridges": 44, "oxygens_on_one_Si": 9, "O_O_bonds": 0}, "structure_from_the_learned_potentials": {"cell_angstrom": [10.5, 10.5, 29.0], "elements": "O O O O O O O O Si O Si O O O Si O Si O O Si O Si O O Si Si Si O O O Si O O O Si O Si O O O Si O O O O O O O O Si Si Si Si O Si O O O O Si O O Si O Si O Si O O O Si Si Hf O O Hf Hf O O O O Hf O O O O O Hf O Hf O O O O Hf O O Hf O Hf O Hf O O O O O O Hf O O O O Hf Hf Hf O Hf O O Hf O O O Hf O Hf O O O Hf Hf O O Hf O Hf O O O Hf O Hf O Li Li O Ta O Li O Li Ta O O O O O O O Ta O O Ta", "tags": "00101010110110110010100000011110010101010110100010100010111100111010101121212222121221211112112121121212221122221211212211212212212211211112121111111111111111111111", "positions_angstrom": [[5.346, 7.885, 5.747], [6.791, 5.822, 6.148], [7.003, 10.112, 10.817], [0.037, 2.566, 6.963], [9.1, 5.162, 13.345], [3.437, 4.273, 8.382], [0.573, 4.205, 12.281], [1.665, 0.792, 5.994], [4.195, 6.617, 12.611], [7.294, 2.066, 10.416], [1.586, 2.216, 6.757], [7.046, 5.068, 9.937], [1.65, 9.715, 10.638], [2.336, 8.826, 7.493], [7.89, 0.605, 9.831], [0.686, 1.467, 11.708], [7.77, 0.373, 6.595], [4.191, 5.452, 6.123], [8.224, 2.922, 12.666], [1.474, 7.513, 7.969], [4.576, 3.073, 14.366], [8.383, 5.905, 6.417], [7.542, 0.557, 8.191], [5.347, 9.317, 7.943], [9.937, 8.491, 6.207], [5.214, 8.133, 9.058], [2.143, 9.734, 6.132], [1.716, 3.376, 10.158], [3.641, 5.103, 12.851], [3.961, 8.78, 9.871], [0.243, 10.478, 11.203], [5.153, 6.782, 8.142], [8.458, 3.424, 8.282], [2.846, 2.733, 12.448], [2.932, 2.97, 9.197], [3.775, 8.456, 16.213], [5.375, 6.476, 6.545], [4.472, 5.458, 15.822], [8.534, 5.994, 8.042], [3.051, 7.403, 11.751], [9.028, 3.075, 6.784], [6.366, 1.177, 12.807], [9.638, 4.911, 10.322], [8.937, 9.77, 6.296], [0.299, 6.786, 12.336], [9.098, 7.178, 5.67], [3.725, 9.862, 5.691], [1.899, 6.135, 7.19], [9.482, 0.295, 10.131], [8.52, 4.809, 9.152], [6.908, 6.458, 10.87], [2.922, 4.879, 6.951], [5.168, 9.394, 6.314], [10.449, 7.977, 7.661], [6.484, 10.121, 12.386], [0.84, 8.941, 5.428], [6.478, 7.754, 9.972], [10.24, 9.415, 12.291], [8.307, 6.634, 11.616], [1.395, 2.944, 11.683], [6.382, 10.398, 5.882], [2.355, 1.893, 8.143], [2.522, 8.325, 10.536], [4.199, 2.249, 9.832], [6.87, 2.443, 11.976], [8.192, 1.866, 6.087], [4.19, 3.555, 12.887], [2.261, 3.598, 6.159], [1.744, 7.316, 9.538], [8.988, 4.465, 5.932], [9.86, 5.5, 11.898], [8.599, 3.774, 14.008], [3.793, 2.468, 23.147], [10.348, 9.798, 14.857], [2.504, 4.221, 23.517], [6.533, 6.121, 19.243], [1.127, 4.22, 22.047], [0.005, 9.471, 21.751], [7.785, 5.964, 21.557], [7.779, 9.465, 21.556], [8.17, 0.665, 16.136], [3.789, 9.468, 23.148], [7.496, 9.447, 13.471], [5.258, 5.969, 21.749], [4.943, 7.718, 23.568], [6.41, 4.232, 19.919], [2.531, 9.469, 21.565], [3.299, 2.588, 15.865], [9.652, 3.065, 14.967], [6.108, 4.336, 16.33], [6.743, 0.988, 19.636], [7.749, 7.717, 23.509], [3.758, 0.538, 15.714], [1.884, 3.837, 15.258], [1.126, 7.721, 22.049], [9.108, 10.209, 18.869], [2.498, 0.719, 23.519], [2.761, 5.747, 19.452], [1.324, 7.521, 19.913], [3.795, 5.968, 23.145], [6.949, 2.872, 17.646], [6.378, 4.22, 22.042], [2.375, 9.49, 18.25], [10.19, 7.721, 23.572], [4.945, 4.219, 23.57], [2.501, 7.721, 23.521], [2.238, 6.07, 17.495], [1.334, 4.13, 19.815], [9.038, 9.468, 23.14], [2.535, 5.972, 21.564], [0.007, 2.471, 21.751], [5.254, 9.471, 21.752], [4.639, 3.128, 17.159], [9.04, 2.47, 23.141], [4.04, 10.144, 17.613], [3.863, 9.394, 14.31], [4.941, 0.72, 23.572], [5.484, 2.626, 19.109], [7.748, 0.721, 23.505], [10.188, 0.72, 23.569], [0.242, 3.654, 16.519], [7.702, 8.474, 16.291], [7.751, 4.222, 23.518], [6.11, 7.885, 20.06], [6.371, 0.72, 22.04], [7.782, 2.478, 21.557], [0.663, 9.206, 19.065], [0.01, 5.972, 21.756], [10.192, 4.218, 23.571], [1.214, 0.856, 19.873], [1.124, 0.72, 22.047], [9.039, 5.968, 23.143], [8.212, 7.48, 18.854], [5.652, 6.393, 11.921], [6.374, 7.72, 22.039], [10.482, 8.289, 17.467], [9.024, 7.089, 17.047], [5.868, 9.641, 18.014], [1.666, 6.853, 14.729], [2.533, 2.466, 21.565], [7.308, 9.328, 19.361], [5.255, 2.471, 21.752], [8.341, 1.42, 17.992], [1.935, 2.54, 17.494], [8.099, 6.79, 13.533], [4.027, 0.414, 9.598], [4.988, 9.592, 12.648], [8.513, 9.636, 15.117], [9.953, 5.364, 16.815], [1.558, 5.062, 13.763], [2.105, 9.276, 13.667], [5.658, 3.427, 9.832], [2.223, 2.431, 19.406], [4.575, 6.197, 18.865], [7.053, 5.752, 17.306], [9.382, 7.581, 14.663], [4.286, 7.386, 14.02], [3.736, 3.75, 19.554], [7.227, 4.161, 14.755], [5.568, 3.455, 11.947], [0.433, 8.211, 13.708], [9.856, 2.536, 17.907], [3.882, 1.256, 18.923], [3.094, 6.684, 15.982]]}, "structure_after_r2SCAN": {"cell_angstrom": [10.5, 10.5, 29.0], "elements": "O O O O O O O O Si O Si O O O Si O Si O O Si O Si O O Si Si Si O O O Si O O O Si O Si O O O Si O O O O O O O O Si Si Si Si O Si O O O O Si O O Si O Si O Si O O O Si Si Hf O O Hf Hf O O O O Hf O O O O O Hf O Hf O O O O Hf O O Hf O Hf O Hf O O O O O O Hf O O O O Hf Hf Hf O Hf O O Hf O O O Hf O Hf O O O Hf Hf O O Hf O Hf O O O Hf O Hf O Li Li O Ta O Li O Li Ta O O O O O O O Ta O O Ta", "tags": "00101010110110110010100000011110010101010110100010100010111100111010101121212222121221211112112121121212221122221211212211212212212211211112121111111111111111111111", "positions_angstrom": [[5.346, 7.885, 5.747], [6.791, 5.822, 6.148], [7.009, 10.13, 10.858], [0.037, 2.566, 6.963], [9.102, 5.239, 13.486], [3.437, 4.273, 8.382], [0.405, 4.151, 12.244], [1.665, 0.792, 5.994], [4.136, 6.54, 12.539], [7.223, 2.068, 10.37], [1.586, 2.216, 6.757], [7.018, 5.033, 9.873], [1.692, 9.76, 10.546], [2.336, 8.826, 7.493], [7.853, 0.6, 9.831], [0.616, 1.456, 11.611], [7.77, 0.373, 6.595], [4.191, 5.452, 6.123], [8.03, 3.29, 12.488], [1.474, 7.513, 7.969], [4.357, 3.06, 14.39], [8.383, 5.905, 6.417], [7.542, 0.557, 8.191], [5.347, 9.317, 7.943], [9.937, 8.491, 6.207], [5.214, 8.133, 9.058], [2.143, 9.734, 6.132], [1.724, 3.399, 10.164], [3.521, 5.049, 12.772], [3.963, 8.746, 9.891], [0.225, 10.469, 11.092], [5.153, 6.782, 8.142], [8.458, 3.424, 8.282], [2.69, 2.666, 12.496], [2.932, 2.97, 9.197], [3.337, 8.295, 16.194], [5.375, 6.476, 6.545], [3.898, 5.335, 15.69], [8.534, 5.994, 8.042], [2.984, 7.354, 11.719], [9.028, 3.075, 6.784], [6.543, 1.238, 12.86], [9.611, 4.949, 10.312], [8.937, 9.77, 6.296], [0.271, 6.728, 12.268], [9.098, 7.178, 5.67], [3.725, 9.862, 5.691], [1.899, 6.135, 7.19], [9.459, 0.298, 10.04], [8.52, 4.809, 9.152], [6.841, 6.404, 10.818], [2.922, 4.879, 6.951], [5.168, 9.394, 6.314], [10.449, 7.977, 7.661], [6.577, 10.164, 12.473], [0.84, 8.941, 5.428], [6.504, 7.751, 9.947], [10.252, 9.37, 12.132], [8.188, 6.522, 11.669], [1.281, 2.944, 11.655], [6.382, 10.398, 5.882], [2.355, 1.893, 8.143], [2.506, 8.313, 10.524], [4.166, 2.221, 9.851], [6.784, 2.485, 11.916], [8.192, 1.866, 6.087], [4.043, 3.511, 12.86], [2.261, 3.598, 6.159], [1.719, 7.312, 9.531], [8.988, 4.465, 5.932], [9.721, 5.507, 11.925], [8.312, 3.922, 13.969], [2.674, 2.448, 22.837], [10.34, 9.795, 14.729], [1.385, 4.201, 23.207], [5.488, 6.163, 18.946], [0.009, 4.2, 21.737], [-1.114, 9.45, 21.441], [6.666, 5.943, 21.247], [6.661, 9.445, 21.246], [7.933, 0.451, 16.08], [2.671, 9.448, 22.838], [7.67, 9.503, 13.444], [4.14, 5.949, 21.439], [3.825, 7.698, 23.258], [5.316, 4.278, 19.594], [1.413, 9.448, 21.255], [2.68, 2.47, 15.594], [9.173, 3.017, 14.952], [5.525, 4.096, 16.045], [5.61, 0.858, 19.564], [6.631, 7.697, 23.199], [3.198, 0.443, 15.61], [1.359, 3.789, 15.031], [0.008, 7.701, 21.739], [8.2, 10.266, 18.818], [1.38, 0.698, 23.209], [1.781, 5.552, 19.208], [0.175, 7.524, 19.559], [2.676, 5.948, 22.835], [6.265, 2.726, 17.472], [5.26, 4.199, 21.732], [1.434, 9.356, 17.833], [9.071, 7.701, 23.262], [3.827, 4.198, 23.26], [1.383, 7.701, 23.21], [1.219, 5.527, 17.244], [0.345, 4.059, 19.494], [7.919, 9.448, 22.83], [1.416, 5.952, 21.254], [-1.111, 2.45, 21.441], [4.135, 9.45, 21.442], [3.934, 3.039, 16.973], [7.921, 2.449, 22.831], [3.209, 10.057, 17.42], [3.849, 9.2, 14.314], [3.822, 0.699, 23.262], [4.604, 2.526, 18.886], [6.629, 0.701, 23.195], [9.07, 0.699, 23.259], [-0.232, 3.824, 16.415], [7.189, 7.999, 15.541], [6.632, 4.201, 23.208], [5.009, 7.923, 19.711], [5.252, 0.7, 21.73], [6.663, 2.457, 21.247], [-0.26, 9.252, 18.752], [-1.108, 5.951, 21.446], [9.074, 4.197, 23.261], [0.246, 0.766, 19.549], [0.006, 0.7, 21.737], [7.921, 5.947, 22.833], [7.186, 7.466, 18.678], [5.5, 6.259, 11.71], [5.255, 7.7, 21.729], [9.237, 8.557, 17.071], [7.986, 6.916, 16.934], [5.15, 9.728, 17.607], [1.536, 6.865, 14.754], [1.414, 2.446, 21.255], [6.351, 9.388, 19.132], [4.137, 2.45, 21.442], [7.817, 1.456, 17.759], [1.305, 2.416, 17.184], [7.886, 6.848, 13.65], [3.798, 0.404, 10.025], [5.06, 9.704, 12.775], [8.563, 9.388, 15.191], [9.06, 5.337, 16.611], [1.259, 5.167, 13.691], [2.168, 9.182, 13.492], [5.651, 3.367, 9.699], [1.273, 2.33, 19.104], [3.458, 6.324, 18.234], [6.194, 5.659, 17.13], [9.38, 7.597, 14.458], [4.411, 7.317, 13.893], [2.769, 3.731, 19.285], [6.892, 4.312, 14.632], [5.39, 3.354, 11.925], [0.418, 8.219, 13.589], [9.332, 2.584, 17.748], [2.951, 1.181, 18.778], [2.632, 6.483, 16.262]]}, "run_times": ["melt and quench of 2 cells with the learned potential PET-MAD, 64 runs (164 atoms): 1,994 to 6,087 s each on 4 vCPUs (AMD EPYC, Intel Xeon).", "r²SCAN relaxation, 128 runs (164 atoms): 133 to 857 s each on 16 vCPUs (AMD EPYC, Intel Xeon).", "HSE06 single point, 4 runs (164 atoms): 592 to 781 s each on 16 vCPUs (AMD EPYC, Intel Xeon)."]}